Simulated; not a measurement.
{"formula": "Y5Nb2O12", "space_group": "C2/m", "property": "relaxed structure and formation energy", "method": {"name": "r²SCAN", "program": "dft", "known_error": "On oxides and halides in our tests, it missed measured formation enthalpies by 0.07 eV per atom and volumes by 1% on average. Its competing phases and elements may have used one too. Put on one zero, their energies agreed within 0.13 meV per atom in nine of ten, but about one magnetic run in fifty ended in another state."}, "notes": ["A learned potential took the relaxation's first steps, and DFT finished it. No distortion of lower symmetry was looked for, except any that an order of spins or orbitals brings, so the crystal may be unstable against one.", "The hull is built from a list of measured and predicted phases of these elements, in the same method. Most of those were relaxed by a learned potential and then loosely by DFT, which in a few left the potential's cell as it was.", "In our tests the cohesive energies of 22 transition metals missed by 0.4 eV per atom on average, and a compound carries its elements' errors in proportion.", "A label such as Y1 counts that element's sites, in the structure's order.", "The formation energy is relative to hcp Y (ferromagnetic in r²SCAN, unlike the real metal; the moments lower that metal by about 40 meV per Y atom), bcc Nb and O₂ molecules.", "Our list of phases has no other structure of this formula, so none was compared.", "Its gap is called direct or indirect in the zone of the magnetic cell, which is twice as large as the crystal's primitive cell and folds its bands.", "r²SCAN can choose the wrong magnetic order, or give one to a crystal that really has none."], "caution": "Some of these results are doubtful; see the notes after them.", "structure": {"cell": {"a": 12.322, "b": 5.88, "c": 7.391, "beta": 107.58}, "sites": [["Y", "2a", 0, 0, 0], ["Y", "4i", 0.3021, 0, 0.1372], ["Y", "4i", 0.3095, 0, 0.6753], ["Nb", "4h", 0, 0.2369, 0.5], ["O", "4i", 0.0007, 0, 0.3043], ["O", "4i", 0.4993, 0, 0.6903], ["O", "8j", 0.1541, 0.2509, 0.074], ["O", "8j", 0.1652, 0.2652, 0.5846]], "relaxed_in": "r²SCAN", "before_relaxation": {"source": "a calculated one from the Alexandria database", "space_group": "C2/m", "cell": {"a": 12.46, "b": 5.919, "c": 7.469, "beta": 107.54}, "sites": [["Y", "2a", 0, 0, 0], ["Y", "4i", 0.3017, 0, 0.1368], ["Y", "4i", 0.3094, 0, 0.6762], ["Nb", "4h", 0, 0.2409, 0.5], ["O", "4i", 0.0009, 0, 0.3051], ["O", "4i", 0.499, 0, 0.6959], ["O", "8j", 0.1542, 0.2506, 0.0738], ["O", "8j", 0.166, 0.2662, 0.5854]]}}, "values": {"formation_energy_eV_per_atom": -3.586, "energy_above_hull_meV_per_atom": 17, "cohesive_energy_eV_per_atom": 7.14, "band_gap_eV": 0.9, "gap_is_direct": false, "least_direct_gap_eV": 0.91, "density_g_per_cm3": 5.35, "volume_Å3_per_atom": 13.43, "magnetic_order": "antiferromagnetic", "kind_of_order_is_decided_in_this_method": true, "net_moment_μB_per_formula_unit": 0.0, "dimensions_of_bonding": 3, "is_polar": false, "nearest_neighbours_Å": {"Nb–O": 1.95, "Y–O": 2.25}, "neighbours": {"Y1": "6 O (2 at 2.25 and 4 at 2.34 Å) [YO₆ octahedron, angles 78 to 102°]", "Y2 and Y3": "7 O at 2.28 to 2.46 Å", "Nb": "6 O (2 at 1.95, 2 at 2.01 and 2 at 2.09 Å) [NbO₆ octahedron, angles 85 to 93°]", "O1": "2 Nb at 2.01 Å (88° apart) and 1 Y at 2.25 Å", "O2": "2 Nb at 2.09 Å (95° apart) and 2 Y at 2.31 and 2.39 Å", "O3": "4 Y at 2.28 to 2.34 Å", "O4": "1 Nb at 1.95 Å and 3 Y (1 at 2.31, 1 at 2.41 and 1 at 2.46 Å)"}, "shortest_distances_of_other_pairs_Å": {"Nb–Nb": 2.79, "Y–Nb": 3.38, "Y–Y": 3.44}, "lowest_mixture_of_other_formulas": [{"formula": "Y11Nb3O24", "space_group": "P1", "share_of_atoms": 0.833, "formation_energy_eV_per_atom": -3.681, "structure_is_by_analogy": true}, {"formula": "YNb3O6", "space_group": "P6_322", "share_of_atoms": 0.088, "formation_energy_eV_per_atom": -2.99, "structure_is_from": "our own calculations"}, {"formula": "YNbO4", "space_group": "C2/c", "share_of_atoms": 0.079, "formation_energy_eV_per_atom": -3.463, "structure_is_from": "the Materials Project"}], "energy_above_that_mixture_meV_per_atom": 17}, "notes_on_the_results": {"notes": ["Through its 6 O, Y1 shares edges with 2 Y, and corners with 8 Y (Y–O–Y 123 to 125°) and 4 Nb. Through its 7 O, Y2 shares edges with 7 Y and 2 Nb, and corners with 3 Y. Through its 7 O, Y3 shares edges with 6 Y and 2 Nb, and corners with 3 Y and 2 Nb. Through its 6 O, Nb shares edges with 4 Y and 2 Nb, and corners with 4 Y.", "The relaxed crystal is itself among the listed phases, one from Alexandria.", "Where a spin is spread over several atoms, as here, the gap in r²SCAN was typically about half of HSE06's in our tests."]}, "run_times": {"relaxation_and_ground_state": ["The learned potential PET-MAD, first guess at the structure, which DFT may not use (19 atoms): 16 s on 4 vCPUs (AMD EPYC).", "r²SCAN single point, 3 runs (19 atoms): from 11 s (72 k-points, light settings) to 66 s (405 k-points) on 4 vCPUs, summing to 1.7 min.", "r²SCAN single point, 2 runs (spin-polarised): 3 s (19 atoms, 240 k-points) and 4 s (38 atoms, 80 k-points) on one H100 GPU.", "r²SCAN single point, 16 runs (spin-polarised): from 7 s (19 atoms, 72 k-points, light settings) to 30 s (38 atoms, 48 k-points, light settings) on 16 vCPUs, summing to 4.1 min.", "r²SCAN relaxation (19 atoms, 72 k-points, spin-polarised, 7 steps): 51 s on 4 vCPUs (Intel Xeon 6975P-C).", "r²SCAN relaxation, 4 runs: from 15 s (19 atoms, 72 k-points, 6 steps) to 39 s (38 atoms, 24 k-points, spin-polarised, 7 steps) on 16 vCPUs, summing to 1.7 min.", "r²SCAN single point with band energies, 2 runs (38 atoms, 80 k-points, spin-polarised): 75 s (bands at 155 k-points) and 1.9 min (bands at 129 k-points) on 16 vCPUs.", "Together these used 2.6 vCPU-hours and 7 s of an H100."]}}